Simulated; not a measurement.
{"step": "Ti(CH3)2Cp2* → Ti(CH2)(CH3)Cp2* + H*", "abbreviations": {"Cp": "cyclopentadienyl, C5H5"}, "face": "C54-TiSi₂(131)", "about": "Part of a network of reactions for the thermal atomic layer deposition of TiSi2 on itself. The slab was cut from the crystal at rev-vdW-DF2's lattice (a = 4.805, b = 8.267, c = 8.541 Å), and is 7.5 Å thick, with its lowest 50% of atoms held and Si and Ti outermost. In rev-vdW-DF2 its surface energy is 10% above that of the lowest face that was tried, (111), at chemical potentials midway between those of the film's equilibria with its two neighbouring solids. In rev-vdW-DF2's tests of this slab with Cl, CO and an adatom, a finer k-mesh than the energies' moved an energy of adsorption by up to 0.01 eV (0.8%), a wider cell (where the site was the same) by 0.008 eV (0.5%), and more held layers by 0.01 eV (0.7%), where the percentages are of those energies' mean size. By rev-vdW-DF2's static energies this ending would take up more Si even at the film's Si-poor limit, so a lone fragment here binds to a face that would probably be partly covered. The film is taken to be this form of the crystal, though it may grow in another, or be amorphous.", "method": "Plane-wave PAW DFT in our DFT code. rev-vdW-DF2 made the structures and vibrations, from starts that learned potentials proposed, and r²SCAN+rVV10, optB88-vdW and RPBE are single points on those structures. optB88-vdW is close kin to rev-vdW-DF2, so their agreement shows little, and RPBE has no dispersion, so it binds large fragments too weakly. A star marks what is adsorbed. Each fragment is alone in its cell on a clean face, where a film that grows is crowded and rough. Energies are electronic, with no zero-point energy unless they say so. The slab is Ti40Si80, with its lowest 60 atoms held, in a cell of 1.84 nm² by 27.5 Å, with a dipole correction. Its k-mesh is 2×2 shifted for structures and 3×3 for energies, which are extrapolated from a Gaussian smearing of 0.2 eV. Each energy had a search for lower electronic states. rev-vdW-DF2's also tested for a magnet, and the other methods have spin only where it found one. Wavenumbers are with the slab held still, so by the reduced mass the stretch of a bond to one of its atoms is too low, by up to about half where that atom is much the lighter. Reactants and products are each at their lowest found, and apart, from runs that aren't among those timed here. For a metal complex that any cycle doses, a whole silane, H2, O2, O3 and N2O, that is only among the forms in which it lands from the gas. Free molecules and solids were relaxed in rev-vdW-DF2 too, in cells and meshes of their own, and each method has one cutoff for them and the slab. Atoms count as bonded within 1.22 times the sum of their covalent radii plus 0.1 Å, and hollows of different stacking aren't told apart.", "search": "The learned potential PET-MAD began 18 scans and 40 guesses with the bonds half made, and refined the lowest, which it also tried at 24 other places. Another learned potential climbed from 32 copies of the lowest tops. DFT tried 4 of the lowest paths, and a lower one may exist. Moves between sites and conformers are taken to be faster than the step. One calculator jumped between all these structures, which is the likely cause of any warning on its trajectory's energy.", "known_errors": ["Against 15 barriers of small molecules on Ru, Rh, Ir and NiAl, derived from measurements (three are those of functionals that match molecular beams, one of them RPBE), the mean absolute error was 0.41 eV (46% of the mean size) in rev-vdW-DF2, 0.50 (55%) in r²SCAN+rVV10, 0.35 (39%) in optB88-vdW and 0.16 (18%) in RPBE. On average rev-vdW-DF2 put the 7 from the gas 0.56 eV (77%) too low, the 5 splittings on the surface 0.29 eV (31%) too low and the 3 recombinations 0.28 eV (22%) too high. In rev-vdW-DF2, 29 differences between them of over 0.2 eV (0.87 on average) were 58% off, and 86% had the right sign. So rev-vdW-DF2 missed our pass mark (0.2 eV and 25%, with differences under 50% off and 85% right in sign). RPBE met it. Trends between faces are barely tested. No measured case had a halogen, a precursor or a large ligand, or was on Mo or a silicide.", "In all 26 whole reactions that were checked against tabulated enthalpies (of metal halides, carbonyls and RuO₄), all four methods put the way from the gaseous precursor to the film too far uphill, by a mean 1.6 to 1.9 eV a molecule (47% to 57% of the mean size). Their spread doesn't show this error, and how it's shared among the steps is unknown.", "A random 162 steps were searched again on PET-MAD alone, about three times as hard and from another seed. In rev-vdW-DF2 its top was over 0.1 eV lower (about 14% of a typical barrier) in 24, and that much higher in 11. Only 10 of the lower ones were converged saddles that lead to the products, and those were at most 0.5 eV lower.", "As a test of the program alone, VASP made r²SCAN+rVV10 single points on the same structures for 1099 steps of smaller fragments without spin. Its barriers differed from our DFT code's by a mean 0.004 eV (0.6% of their mean size), and by at most 0.03."], "outcome": "The top is a saddle that was converged on DFT's forces, with a negative curvature along its mode. DFT relaxations from its two sides gave the structures before and after it. Those could stop at 0.05 eV/Å, so either may be a shelf and no true minimum.", "top_above_the_reactants_eV": {"rev-vdW-DF2": 0.77, "r²SCAN+rVV10": 0.83, "optB88-vdW": 0.81, "RPBE": 0.96, "range": "0.19 eV, 23% of their mean size (0.06 eV without RPBE)"}, "top_above_the_free_molecule_eV": {"rev-vdW-DF2": -1.1, "r²SCAN+rVV10": -1.16, "optB88-vdW": -1.14, "RPBE": 0.51, "range": "1.67 eV, 171% of their mean size (0.06 eV without RPBE)", "signs": "differ, but only by RPBE's"}, "reaction_energy_eV": {"rev-vdW-DF2": -0.13, "r²SCAN+rVV10": 0.02, "optB88-vdW": 0.08, "RPBE": 1.11, "range": "1.24 eV, 370% of their mean size (0.21 eV without RPBE)", "signs": "differ"}, "rates": {"about": "By transition-state theory, at kT/h over the highest in free energy of the top and the two sides, with no tunnelling, diffusion or count of equivalent paths. Where two fragments meet, a constant is per site, and is to be multiplied by both coverages. The adsorbate's atoms vibrate harmonically on a rigid slab, with imaginary modes and those under 50 cm⁻¹ raised to that, which understates the entropy of what is loosely bound.", "°C": [200, 300, 400], "forward": {"rev-vdW-DF2_zero_point_change_to_the_top_eV": -0.15, "rev-vdW-DF2_prefactor_over_the_top_at_300_°C_per_s": "1.6e+12", "log10_rate_constant_per_s": {"rev-vdW-DF2": [5.5, 6.7, 7.5], "r²SCAN+rVV10": [4.9, 6.2, 7.1], "optB88-vdW": [5.2, 6.4, 7.3], "RPBE": [1.7, 3.3, 4.5], "range": [3.8, 3.4, 3.0], "range_without_RPBE": [0.6, 0.5, 0.4]}}, "backward": {"rev-vdW-DF2_zero_point_change_to_the_top_eV": 0.1, "rev-vdW-DF2_prefactor_over_the_top_at_300_°C_per_s": "2.3e+14", "log10_rate_constant_per_s": {"rev-vdW-DF2": [3.7, 5.5, 6.9], "r²SCAN+rVV10": [4.6, 6.3, 7.5], "optB88-vdW": [5.5, 7.1, 8.2], "RPBE": [13.0, 13.1, 13.1], "range": [9.3, 7.6, 6.2], "range_without_RPBE": [1.8, 1.6, 1.3]}}, "from_the_gas": {"about": "Of an ideal gas that is trapped at every collision, and then either leaves or takes this step, on 15 sites a nm².", "collisions_per_site_and_s_at_10_Pa": [5600.0, 5100.0, 4700.0], "log10_chance_per_collision": {"rev-vdW-DF2": [0.0, 0.0, 0.0], "r²SCAN+rVV10": [0.0, 0.0, 0.0], "optB88-vdW": [0.0, 0.0, 0.0], "RPBE": [-12.1, -11.1, -10.4], "range": [12.1, 11.1, 10.4], "range_without_RPBE": [0.0, 0.0, 0.0]}}}, "in_rev-vdW-DF2": {"apart": {"Ti(CH3)2Cp2*": "C to 1 Ti (×2)", "Ti(CH2)(CH3)Cp2*": "Ti to 2 Si and 3 Ti; C to 1 Si and 2 Ti; H to 1 Ti; C to 1 Ti (×6); C to 1 Si (×2)", "H*": "H to 2 Ti"}, "along_the_path": {"before": {"eV_against_the_top_on_the_structures_mesh": -0.77, "parting_C6–H9_Å": 1.12, "bonded": "C to 1 Ti (×2)"}, "top": {"eV_against_the_top_on_the_structures_mesh": 0.0, "parting_C6–H9_Å": 1.8, "bonded": "C to 1 Ti (×2); H to 1 Si and 1 Ti"}, "after": {"eV_against_the_top_on_the_structures_mesh": -0.05, "parting_C6–H9_Å": 2.21, "bonded": "C to 1 Ti (×2); H to 1 Ti; H to 1 Si and 1 Ti"}}, "at_the_top": {"bonds_to_the_slab_Å": {"C2–Ti(s)": [2.42], "C6–Ti(s)": [2.15], "H9–Si(s)": [1.7], "H9–Ti(s)": [1.82]}, "own_bonds_Å": {"Ti1–C2": 2.25, "Ti1–C6": 2.12, "Ti1–C10": 2.42, "Ti1–C12": 2.44, "C10–C12": 1.41, "Ti1–C14": 2.4, "C12–C14": 1.42, "Ti1–C16": 2.39, "C14–C16": 1.42, "Ti1–C18": 2.38, "C10–C18": 1.42, "C16–C18": 1.42, "Ti1–C20": 2.41, "Ti1–C22": 2.42, "C20–C22": 1.42, "Ti1–C24": 2.41, "C22–C24": 1.42, "Ti1–C26": 2.37, "C24–C26": 1.41, "Ti1–C28": 2.38, "C20–C28": 1.41, "C26–C28": 1.43}, "bader_charge_e": -0.77, "bader_charges_e": {"Ti1": 1.7, "C2": -0.51, "C6": -0.69, "C10": -0.12, "C12": -0.11, "C14": -0.14, "C16": -0.12, "C18": -0.15, "C20": -0.11, "C22": -0.13, "C24": -0.11, "C26": -0.15, "C28": -0.14}, "work_function_eV": {"clean": 4.37, "with_it": 3.72}, "d_band_centre_of_the_bonded_atoms_when_clean_eV": 0.95, "largest_move_of_a_slab_atom_Å": 0.21, "wavenumbers_cm-1": "327i 41 47 53 63 76 96 98 176 196 214 238 242 254 262 310 314 327 355 380 411 437 469 556 593 596 596 600 643 770 792 798 802 805 817 829 830 831 835 837 839 861 878 895 896 901 908 928 1007 1008 1012 1019 1051 1057 1059 1063 1132 1133 1245 1250 1254 1339 1347 1367 1368 1371 1373 1418 1430 1431 1436 1437 2744 2782 2820 2892 2989 3110 3111 3119 3130 3135 3139 3140 3145 3155 3159", "structure_Å": "Ti1 0.00 0.00 3.70; C2 0.31 1.73 2.30; H3 -0.68 1.76 1.79; H4 1.13 1.33 1.68; H5 0.58 2.69 2.78; C6 -0.27 -1.46 2.18; H7 -1.30 -1.88 2.04; H8 0.48 -2.29 2.10; H9 -0.06 -0.37 0.76; C10 2.18 -1.05 3.65; H11 2.47 -1.72 2.84; C12 2.42 0.34 3.68; H13 2.91 0.92 2.90; C14 1.90 0.85 4.90; H15 1.91 1.89 5.22; C16 1.38 -0.24 5.64; H17 0.94 -0.18 6.63; C18 1.52 -1.41 4.86; H19 1.20 -2.41 5.13; C20 -2.18 -0.86 4.28; H21 -2.43 -1.89 4.07; C22 -2.39 0.25 3.42; H23 -2.82 0.20 2.42; C24 -1.92 1.41 4.07; H25 -1.96 2.42 3.67; C26 -1.39 1.03 5.32; H27 -0.94 1.70 6.06; C28 -1.56 -0.38 5.46; H29 -1.27 -0.98 6.31; Ti(s) 0.39 2.66 0.07; Ti(s) -0.36 -2.04 0.12; Si(s) 0.55 0.20 -0.72"}}, "notes": ["Ti(CH3)2Cp2* is taken as it lands from the gas, with no full bond from its Ti to the slab. A form with one may be much lower, and may be the one in which it lands on another face.", "Whatever has over nine atoms other than H is in a wider cell than the rest. Each energy is taken against its own cell's clean slab.", "In RPBE the top lies below the reactants or the products, so the barrier is only the rise to the higher of those."], "doubts": ["Some of these results are doubtful; see the notes after them."], "notes_on_the_results": {"doubts": ["Ti(CH2)(CH3)Cp2* has a ring that lies on the slab, and holds its Ti by only one carbon, so it's well on the way to splitting."]}, "run_times": ["a search for a fragment's poses with the learned potential PET-MAD (149 atoms): 2,437 s on 16 vCPUs (Intel Xeon).", "a search for a step's saddles with the learned potential PET-MAD (149 atoms): 1,792 s on 16 vCPUs (Intel Xeon).", "rev-vdW-DF2 search for a saddle and its ends in our DFT code, with the learned potential PET-MAD choosing the steps, 2 runs (149 atoms): 736 to 1,994 s each on 16 vCPUs (AMD EPYC).", "rev-vdW-DF2 relaxation of a slab in our DFT code (120 atoms): 102 s on 16 vCPUs (AMD EPYC).", "rev-vdW-DF2 single point on a slab in our DFT code, with a search for lower electronic states, 3 runs (120 to 149 atoms): 76 to 633 s each on 16 vCPUs (AMD EPYC, Intel Xeon).", "r²SCAN+rVV10 single point on a slab in our DFT code, with a search for lower electronic states, 2 runs (120 to 149 atoms): 217 to 517 s each on 16 vCPUs (AMD EPYC).", "optB88-vdW single point on a slab in our DFT code, with a search for lower electronic states, 2 runs (120 to 149 atoms): 125 to 147 s each on 16 vCPUs (AMD EPYC, Intel Xeon).", "RPBE single point on a slab in our DFT code, with a search for lower electronic states, 2 runs (120 to 149 atoms): 129 to 221 s each on 16 vCPUs (AMD EPYC, Intel Xeon).", "searches for saddles and their ends with a learned potential, and not DFT (149 atoms): 30 s on one shared H100.", "rev-vdW-DF2 force constants of an adsorbate by finite differences in our DFT code, 5 runs (149 atoms): 1,025 to 2,882 s each on 16 vCPUs (AMD EPYC, Intel Xeon)."]}